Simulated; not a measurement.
{"formula": "CaLaV2O6", "space_group": "Pm", "property": "band gap and magnetic moments under pressure", "method": {"name": "r²SCAN+U (U = 1 eV on V), from cells of slightly less and more volume with the shape and atoms relaxed, at 0 K", "program": "dft", "known_error": "In our tests of r²SCAN on nine mostly stiff crystals without moments, the gap's dE/d ln V was on average 1.0 eV from the measured one and its dE/dP 7 meV per GPa, though a soft crystal's error per GPa can be many times that, and those tests say nothing of a magnet's slopes."}, "notes": ["The remaining notes are on the crystal's structure and ground state.", "In our tests on oxides, the gap in r²SCAN with a U missed measured ones by 0.5 eV on average, and was about as often too wide as too narrow.", "r²SCAN+U can choose the wrong magnetic order, or give one to a crystal that really has none.", "With a U, an order of the d orbitals can distort a crystal far more than it really does."], "structure": {"cell": {"a": 5.438, "b": 7.734, "c": 5.446, "beta": 90.43}, "sites": [["Ca", "1a", 0, 0, 0], ["Ca", "1b", 0.498, 0.5, 0.5732], ["La", "1a", 0.4873, 0, 0.5085], ["La", "1b", 0.9886, 0.5, 0.0593], ["V", "2c", 0.4921, 0.2495, 0.035], ["V", "2c", 0.9913, 0.2503, 0.5349], ["O", "1a", 0.5691, 0, 0.0466], ["O", "1a", 0.9292, 0, 0.5543], ["O", "1b", 0.0637, 0.5, 0.5223], ["O", "1b", 0.4251, 0.5, 0.0178], ["O", "2c", 0.2042, 0.2101, 0.2514], ["O", "2c", 0.2816, 0.2179, 0.7659], ["O", "2c", 0.6928, 0.2865, 0.3103], ["O", "2c", 0.7715, 0.2851, 0.8138]], "relaxed_in": "r²SCAN+U (U = 1 eV on V)", "starting_structure": "a guess, made by putting other elements into another crystal's structure, and relaxing or resizing it with learned potentials"}, "values": {"gap_slope_with_pressure_meV_per_GPa": -13.0, "gap_slope_with_log_volume_eV": 2.42, "least_direct_gap_slope_with_log_volume_eV": 1.59, "log_moment_slope_with_log_volume": 0.36, "hydrostatic_bulk_modulus_GPa": 186}, "ground_state": {"method": "r²SCAN+U", "program": "dft", "energy_above_hull_meV_per_atom": 0, "band_gap_eV": 0.44, "magnetic_order": "antiferromagnetic"}, "notes_on_the_results": {"notes": ["With 2% less and more volume (steps of 0.02 in ln V), and the shape and atoms relaxed, in the same magnetic order, the pressure changes by +3.89 and −3.54 GPa, which is a bulk modulus of 186 GPa. Each 1% of volume changes a by 0.30%, b by 0.34% and c by 0.36%, and the angles too.", "The r²SCAN+U gap changes by −47 meV when squeezed and by +49 meV when stretched, so dE/d ln V is 2.42 eV and dE/dP is −13.0 meV per GPa.", "The least direct gap changes by −31 meV when squeezed and by +33 meV when stretched, so its dE/d ln V is 1.59 eV and its dE/dP is −8.6 meV per GPa.", "The integral of the spin density's size, which is 0.31 μB per atom, changes by −0.72% when squeezed and by +0.73% when stretched, so d ln m/d ln V is 0.36.", "The remaining notes are on the crystal's structure and ground state.", "The crystal's structure is within 0.1 Å of space group Pmn2_1.", "The crystal's relaxation began in space group Pmn2_1 with 20 atoms in the primitive cell, and didn't keep that symmetry."]}, "run_times": {"this_property": ["r²SCAN+U relaxation in a fixed cell, 7 runs (40 atoms, 90 k-points, spin-polarised): from 2.0 min (1 step) to 14 min (6 steps) on 16 vCPUs, summing to 68 min.", "r²SCAN+U single point, 2 runs (20 atoms, spin-polarised): 38 s (168 k-points) and 41 s (200 k-points) on 16 vCPUs (AMD EPYC).", "r²SCAN+U single point with band energies, 3 runs (20 atoms, bands at 103 k-points, spin-polarised): from 47 s (200 k-points) to 2.1 min (180 k-points) on 16 vCPUs, summing to 3.9 min.", "Together these used 20 vCPU-hours."]}}